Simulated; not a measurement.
{"formula": "Zr6IrAu", "space_group": "I4/mmm", "property": "plasma frequency and Fermi velocity", "method": {"name": "r²SCAN", "program": "The DFT code and BoltzTraP2 26.3.1", "known_error": "In our tests on 28 metals, its plasma frequencies missed the measured ones by 13% in the median and were mostly too high, most of all in the magnets Fe and FeSn, at 1.7 and 2.6 times the measured."}, "notes": ["BoltzTraP2 interpolated the bands from 1939 irreducible k-points. The sums over the Fermi surface are at 300 K, without spin–orbit coupling. The plasma frequency is Drude's, unscreened. All electrons are taken to have one mean free path λ, which isn't calculated. Correlations that make electrons heavier are left out."], "values": {"plasma_frequency_eV": 3.38, "rms_fermi_velocity_1e5_m_per_s": 3.65, "resistivity_times_mean_free_path_1e-16_ohm_m2": 17.0, "lowest_plasma_frequency_eV": 2.99, "highest_plasma_frequency_eV": 3.55, "resistivity_times_mean_free_path_along_best_axis_1e-16_ohm_m2": 15.3, "resistivity_times_mean_free_path_along_worst_axis_1e-16_ohm_m2": 21.8}, "structure": {"cell": {"a": 4.736, "c": 14.866}, "sites": [["Zr", "4e", 0, 0, 0.2483], ["Zr", "8g", 0, 0.5, 0.1119], ["Ir", "2a", 0, 0, 0], ["Au", "2b", 0, 0, 0.5]], "relaxed_in": "r²SCAN", "starting_structure": "a calculated one from the Alexandria database"}, "ground_state": {"method": "r²SCAN", "program": "dft", "energy_above_hull_meV_per_atom": 85, "magnetic_order": "none"}, "notes_on_the_results": {"notes": ["The plasma frequency is 3.55 eV in the ab plane and 2.99 along c, with a root mean square of 3.38. On their own k-mesh, these sums have 0.68 states per eV and atom at the Fermi level.", "The resistivity times λ is 15.3 × 10⁻¹⁶ Ω m² in the ab plane and 21.8 along c, with a harmonic mean of 17.0."]}, "run_times": {"this_property": ["r²SCAN single point with band energies, 2 runs (8 atoms, 288 k-points): 12 s (bands at 60 k-points) and 16 s (bands at 117 k-points) on 4 vCPUs (AMD EPYC).", "r²SCAN single point with band energies, 8 runs (8 atoms, 288 k-points): from 10 s (bands at 320 k-points) to 20 s (bands at 969 k-points) on 16 vCPUs (AMD EPYC), summing to 1.8 min.", "BoltzTraP2, band interpolation and Boltzmann transport, 5 runs (8 atoms, 7 bands): from 4 s (60 irreducible k-points) to 32 s (1,939 irreducible k-points) on 4 vCPUs (AMD EPYC), summing to 52 s.", "Together these used 34 vCPU-minutes."]}}